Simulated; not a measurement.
{"formula": "Pr7Ni2Si5", "space_group": "Pnma", "property": "magnetic ground state among collinear orders", "method": {"name": "r²SCAN", "program": "our DFT code", "known_error": "On metals with no moment on V to Ni or in an f shell in our tests, it told rightly whether a magnet has a net moment or is an antiferromagnet in 4 of 7, gave moments to 7 of 18 that have no magnetic order, and made weak magnets' moments several times too large. Its competing phases and elements may have used any of our builds. Put on one zero, their energies agreed within 0.13 meV per atom in nine of ten, but about one magnetic run in fifty ended in another state."}, "notes": ["The moments are spins alone, and a site's is that within a sphere whose radius is about 0.4 of its atom's shortest bond.", "A label such as Pr1 counts that element's sites, in the structure's order.", "The polarisation is averaged over about 0.1 eV.", "Pr is calculated as trivalent, with its 4f electrons held in the core, so their moment and levels are left out. Its PAW file is pslibrary's, regenerated with an added f projector that was set by agreement with VASP."], "caution": "Some of these results are doubtful; see the notes after them.", "structure": {"cell": {"a": 23.236, "b": 4.312, "c": 13.748}, "sites": [["Pr", "4c", 0.0188, 0.25, 0.1158], ["Pr", "4c", 0.0687, 0.25, 0.5434], ["Pr", "4c", 0.2257, 0.25, 0.3954], ["Pr", "4c", 0.2349, 0.25, 0.6586], ["Pr", "4c", 0.3657, 0.25, 0.5238], ["Pr", "4c", 0.3826, 0.25, 0.2487], ["Pr", "4c", 0.397, 0.25, 0.8045], ["Ni", "4c", 0.0194, 0.25, 0.743], ["Ni", "4c", 0.2275, 0.25, 0.0281], ["Si", "4c", 0.0057, 0.25, 0.34], ["Si", "4c", 0.0731, 0.25, 0.8916], ["Si", "4c", 0.1678, 0.25, 0.1782], ["Si", "4c", 0.1792, 0.25, 0.8766], ["Si", "4c", 0.3327, 0.25, 0.0276]], "relaxed_in": "r²SCAN", "starting_structure": "a calculated one from the Materials Project"}, "values": {"magnetic_order_without_4f_moments": "ferromagnetic", "kind_of_order_is_decided_in_this_method": false, "net_moment_without_4f_moments_μB_per_formula_unit": 1.24, "magnetisation_without_4f_moments_T": 0.042, "site_moments_without_4f_moments_μB": {"Pr1": 0.11, "Pr2": 0.06, "Pr6": 0.1, "Pr7": 0.08, "Ni1": -0.04}, "spin_polarisation_at_fermi_level_percent_without_4f_moments": 28, "list_of_orders": [{"order": "parallel spins", "energy_meV_per_magnetic_atom": 0}, {"order": "no moments", "energy_meV_per_magnetic_atom": 12.2}]}, "ground_state": {"method": "r²SCAN", "program": "our DFT code", "energy_above_hull_meV_per_atom": 0}, "notes_on_the_results": {"notes": ["By their coarse meshes of k-points, the list's energies can be several meV off.", "Its only moments lie outside the 4f shells of Pr. The real crystal's order would be set by the 4f moments, which are left out.", "The magnetic order is undecided, since a rougher run with opposed spins, which are slight within the atomic spheres, ended near or below parallel spins and wasn't followed up. The values are for the lowest of the other states. DFT often gives a metal weak moments, outside its 4f shells, that the real one lacks, so this one's may not be real. In the real crystal, ordered 4f spins can induce such weak moments, and set their order.", "No state is clearly lower than this one, of those found from eight collinear starts. The list's distances and energies, per magnetic atom, are from rougher runs with fewer k-points, on the structure relaxed from parallel spins. With the two compared states relaxed and with the full k-points, the best other state lies 8.2 meV per magnetic atom higher. Most of the moment lies outside the spheres of the atoms that count as magnetic, so these energies aren't couplings between those atoms' spins. One rougher run, whose opposed spins are slight within the atomic spheres, ended 0.2 meV per magnetic atom below parallel spins, and isn't counted among the other states. So parallel spins may lead by less or not at all. The atoms that count as magnetic here are 4/7 of the Pr."]}}